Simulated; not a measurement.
{"material": "HfO2 with In on 12.5% of the cation sites and Nb on 12.5% of the cation sites, stress-free", "series": ["Fluorite oxides with 4 In on cation sites and 4 Nb on cation sites, in a cell of 32 formula units, stress-free: the host changes", "HfO2 with 4 X on cation sites and 4 Nb on cation sites, in a cell of 32 formula units, stress-free: the element X changes", "HfO2 with n In on cation sites and n Nb on cation sites, in a cell of 32 formula units, stress-free: the number n changes"], "method": "Plane-wave PAW DFT in our DFT code, with static nuclei, in a neutral periodic cell of 32 formula units, Hf24In4Nb4O64. Structures were searched with the learned potential PET-MAD, which also proposed the steps, and relaxed on r²SCAN+rVV10's forces at the k-point (¼, ¼, ¼). Values in r²SCAN, PBEsol and LDA are each relaxed again in that functional, on its own lattice, and HSE06's are single points on the r²SCAN+rVV10 structures. Energies, gaps and charges are taken on four k-points that include Γ, after a search for lower electronic states, which also tries spin in the main method, and in the others if the gap is narrow. A gap is between the last filled and the first empty level there, a defect's included. The smooth cutoff is centred at 570 eV, or 510 eV in HSE06. The cell's edges are free and its angles held, but for the monoclinic phase's own. The polar phase's long axis is a, its polar and spacer layers alternate along b, and its polar axis is c. Space groups are those of the pure oxides. Each phase was tested for a plateau by relaxing its atoms further, towards 0.001 eV/Å, and then its cell if they moved, and any fall of over 0.5 meV per formula unit was kept. The cations are in one fixed quasi-random arrangement. Coordinations are Hoppe's effective ones, with their weighted bond lengths. The search for the tetragonal phase leans against forms in which Hf and Zr lose their eighth bond, and of two searches for a sevenfold phase, one that keeps it whole is preferred to one that half collapses. Two cells' levels are lined up by the mean electrostatic potential at their O atoms. There is no vibrational, surface or interface energy.", "known_errors": ["The checks against measurements give mean differences, for r²SCAN+rVV10 unless another method is named. Our marks were set beforehand. A value's is in brackets, and changes between compositions or stresses have to be within 50% of their size, with 80% going the right way.", "The polar phase's lattice constants, against measured ones of HfO2 with Ce, Y or Zr and of ZrO2: 0.6% off on 16 values (mark 1%). This met our marks.", "The HSE06 gap, against a film of Hf0.5Zr0.5O2: 6% too high on 1 value (mark 10%). This met our marks.", "The tetragonal phase's energy over the monoclinic's at 0 K, against the heats of that change in hot HfO2 and ZrO2: 28% too high on 2 values (mark 30%); the change is 98% off. This missed our marks.", "Whether the dopants with which one lab found a high remanent polarisation (Y, La, Sr, Ba, Nd, Sm and Er) favour polar over monoclinic HfO2, at 6.25%, more than those with a low one (Al, Ga, In, Mg, Co and Ni): 42 of 42 pairs go the right way. This met our marks. The order within either group wasn't tested.", "Which way HfO2's phases move with more Y, Sr, Ba, Mg or Ce, against experiment: 5 of 6 go the right way. This met our marks. The wrong one is Mg's.", "Other dopants weren't checked, nor the effects of vacancies or strain.", "VASP's r²SCAN+rVV10 differs by 6% on 23 energies (of 36 meV per formula unit on average).", "In undoped crystals, on 33 energies (of 47 meV per formula unit on average), the differences from the RPA are 6% for r²SCAN+rVV10, 33% for r²SCAN, 13% for PBEsol, 35% for LDA and 50% for HSE06.", "A doped cell's stress-free phases are searched twice, the second time harder. So a lower form may remain.", "Another quasi-random arrangement of the dopants changed 84 energies between phases by 24% on average, and 28 meV per formula unit at most."], "doubts": ["Some of these results are doubtful; see the notes after them."], "energy_over_the_polar_phase_meV_per_formula_unit": {"monoclinic (P2₁/c)": {"r²SCAN+rVV10": -29.9, "r²SCAN": -46.2, "PBEsol": -46.1, "LDA": -35.3, "HSE06": -54.4, "methods_agree_on_the_sign": "yes"}, "antipolar orthorhombic (Pbca)": {"r²SCAN+rVV10": -16.4, "r²SCAN": -11.1, "PBEsol": -13.1, "LDA": -16.1, "HSE06": -7.6, "methods_agree_on_the_sign": "yes"}, "tetragonal (P4₂/nmc)": {"r²SCAN+rVV10": 51.5, "r²SCAN": 45.9, "PBEsol": 46.1, "LDA": 49.9, "HSE06": 38.9, "methods_agree_on_the_sign": "yes"}, "non-polar orthorhombic (Pbcn)": {"r²SCAN+rVV10": 28.4, "r²SCAN": -15.3, "PBEsol": 25.3, "LDA": 82.3, "HSE06": -45.4, "methods_agree_on_the_sign": "no"}}, "lowest_of_these": {"r²SCAN+rVV10": "monoclinic", "r²SCAN": "monoclinic", "PBEsol": "monoclinic", "LDA": "monoclinic", "HSE06": "monoclinic"}, "r²SCAN+rVV10_over_the_polar_phase_in_two_other_quasi_random_arrangements_searched_once_meV_per_formula_unit": [{"monoclinic": -39.3, "antipolar": -20.7, "Pbcn": 21.3}, {"monoclinic": -36.8, "antipolar": -18.4, "Pbcn": 16.8}], "changes": {"from": "HfO2, stress-free", "the monoclinic (P2₁/c) phase's energy over the polar phase's, in meV per formula unit": {"r²SCAN+rVV10": 14.3, "r²SCAN": 15.5, "PBEsol": 14.7, "LDA": 14.3, "HSE06": 14.9, "methods_agree_on_the_sign": "yes"}, "the antipolar orthorhombic (Pbca) phase's energy over the polar phase's, in meV per formula unit": {"r²SCAN+rVV10": 3.4, "r²SCAN": 4.9, "PBEsol": 3.6, "LDA": 2.5, "HSE06": 5.8, "methods_agree_on_the_sign": "yes"}, "the tetragonal (P4₂/nmc) phase's energy over the polar phase's, in meV per formula unit": {"r²SCAN+rVV10": -29.8, "r²SCAN": -36.8, "PBEsol": -29.2, "LDA": -18.4, "HSE06": -38.3, "methods_agree_on_the_sign": "yes"}, "the non-polar orthorhombic (Pbcn) phase's energy over the polar phase's, in meV per formula unit": {"r²SCAN+rVV10": -37.5, "r²SCAN": -35.7, "PBEsol": -37.3, "LDA": -40.7, "HSE06": -41.3, "methods_agree_on_the_sign": "yes"}, "the polar phase's gap, in eV": {"r²SCAN+rVV10": -1.51, "r²SCAN": -1.49, "PBEsol": -1.33, "LDA": -1.3, "HSE06": -1.56, "methods_agree_on_the_sign": "yes"}, "the polar phase's last filled and first empty levels, in eV": {"HSE06": [0.12, -1.44]}}, "phases": {"polar orthorhombic (Pca2₁)": {"search": "PET-MAD relaxed 51 starts, of which 51 kept this phase, and r²SCAN+rVV10 refined 2.", "r²SCAN+rVV10": {"a_b_c_A": [5.238, 5.008, 5.048], "volume_per_cation_site_A3": 33.1, "by_element": {"In": {"coordination": 6.5, "bond_A": 2.191, "bader_charge_e": 2.03}, "Hf": {"coordination": 6.7, "bond_A": 2.129, "bader_charge_e": 2.73}, "Nb": {"coordination": 6.4, "bond_A": 2.039, "bader_charge_e": 2.88}, "O": {"coordination": 3.3, "bond_A": 2.119, "bader_charge_e": -1.33}}, "mean_anion_shifts_from_fluorite_A": {"tetragonal_along_a": 0.361, "polar_along_c": 0.283, "antipolar_along_c": 0.288}, "rms_shift_from_the_pure_phase_A": 0.08}, "r²SCAN": {"a_b_c_A": [5.26, 5.02, 5.064]}, "PBEsol": {"a_b_c_A": [5.238, 5.009, 5.048]}, "LDA": {"a_b_c_A": [5.187, 4.969, 5.003]}, "gap_eV": {"r²SCAN+rVV10": 3.47, "r²SCAN": 3.49, "PBEsol": 3.05, "LDA": 3.07, "HSE06": 4.58}}, "monoclinic (P2₁/c)": {"search": "PET-MAD relaxed 51 starts, of which 51 kept this phase, and r²SCAN+rVV10 refined 2.", "r²SCAN+rVV10": {"a_b_c_A": [5.254, 5.084, 5.18], "angles_deg": [90.0, 90.0, 99.0], "volume_per_cation_site_A3": 34.16, "by_element": {"In": {"coordination": 6.5, "bond_A": 2.181, "bader_charge_e": 2.03}, "Hf": {"coordination": 6.7, "bond_A": 2.124, "bader_charge_e": 2.72}, "Nb": {"coordination": 6.4, "bond_A": 2.039, "bader_charge_e": 2.88}, "O": {"coordination": 3.4, "bond_A": 2.118, "bader_charge_e": -1.33}}}, "r²SCAN": {"a_b_c_A": [5.302, 5.11, 5.172], "angles_deg": [90.0, 90.0, 99.2]}, "PBEsol": {"a_b_c_A": [5.271, 5.093, 5.173], "angles_deg": [90.0, 90.0, 99.3]}, "LDA": {"a_b_c_A": [5.201, 5.041, 5.143], "angles_deg": [90.0, 90.0, 99.2]}, "gap_eV": {"r²SCAN+rVV10": 3.3, "r²SCAN": 3.29, "PBEsol": 2.86, "LDA": 2.9, "HSE06": 4.38}, "last_filled_and_first_empty_levels'_shifts_from_the_polar_phase_eV": {"HSE06": [0.03, -0.18]}}, "antipolar orthorhombic (Pbca)": {"search": "PET-MAD relaxed 51 starts, of which 51 kept this phase, and r²SCAN+rVV10 refined 2.", "r²SCAN+rVV10": {"a_b_c_A": [5.213, 4.984, 5.048], "volume_per_cation_site_A3": 32.8, "by_element": {"In": {"coordination": 6.7, "bond_A": 2.199, "bader_charge_e": 2.04}, "Hf": {"coordination": 6.8, "bond_A": 2.132, "bader_charge_e": 2.73}, "Nb": {"coordination": 6.6, "bond_A": 2.047, "bader_charge_e": 2.88}, "O": {"coordination": 3.4, "bond_A": 2.123, "bader_charge_e": -1.33}}}, "r²SCAN": {"a_b_c_A": [5.224, 4.999, 5.064]}, "PBEsol": {"a_b_c_A": [5.213, 4.985, 5.048]}, "LDA": {"a_b_c_A": [5.172, 4.943, 5.003]}, "gap_eV": {"r²SCAN+rVV10": 3.42, "r²SCAN": 3.42, "PBEsol": 3.03, "LDA": 3.04, "HSE06": 4.5}, "last_filled_and_first_empty_levels'_shifts_from_the_polar_phase_eV": {"HSE06": [-0.03, -0.11]}}, "tetragonal (P4₂/nmc)": {"search": "PET-MAD relaxed 115 starts, of which 107 kept this phase, and r²SCAN+rVV10 refined 11.", "r²SCAN+rVV10": {"a_b_c_A": [5.221, 5.055, 5.071], "volume_per_cation_site_A3": 33.46, "by_element": {"In": {"coordination": 5.9, "bond_A": 2.164, "bader_charge_e": 2.03}, "Hf": {"coordination": 6.4, "bond_A": 2.126, "bader_charge_e": 2.74}, "Nb": {"coordination": 5.0, "bond_A": 1.96, "bader_charge_e": 2.86}, "O": {"coordination": 3.1, "bond_A": 2.105, "bader_charge_e": -1.33}}, "rms_shift_from_the_pure_phase_A": 0.26, "share_of_Hf_and_Zr_with_eight_bonds_of_those_that_vacancies_allow": 0.54}, "r²SCAN": {"a_b_c_A": [5.255, 5.066, 5.083]}, "PBEsol": {"a_b_c_A": [5.218, 5.055, 5.072]}, "LDA": {"a_b_c_A": [5.144, 5.012, 5.033]}, "gap_eV": {"r²SCAN+rVV10": 3.67, "r²SCAN": 3.71, "PBEsol": 3.22, "LDA": 3.13, "HSE06": 4.78}, "last_filled_and_first_empty_levels'_shifts_from_the_polar_phase_eV": {"HSE06": [-0.09, 0.11]}}, "non-polar orthorhombic (Pbcn)": {"search": "PET-MAD relaxed 51 starts, of which 51 kept this phase, and r²SCAN+rVV10 refined 2.", "r²SCAN+rVV10": {"a_b_c_A": [5.725, 4.886, 5.197], "volume_per_cation_site_A3": 36.35, "by_element": {"In": {"coordination": 5.8, "bond_A": 2.148, "bader_charge_e": 2.03}, "Hf": {"coordination": 5.8, "bond_A": 2.078, "bader_charge_e": 2.74}, "Nb": {"coordination": 5.5, "bond_A": 1.977, "bader_charge_e": 2.9}, "O": {"coordination": 2.8, "bond_A": 2.069, "bader_charge_e": -1.33}}}, "r²SCAN": {"a_b_c_A": [5.752, 4.891, 5.215]}, "PBEsol": {"a_b_c_A": [5.73, 4.89, 5.194]}, "LDA": {"a_b_c_A": [5.655, 4.867, 5.142]}, "gap_eV": {"r²SCAN+rVV10": 3.9, "r²SCAN": 3.88, "PBEsol": 3.44, "LDA": 3.5, "HSE06": 5.02}, "last_filled_and_first_empty_levels'_shifts_from_the_polar_phase_eV": {"HSE06": [-0.31, 0.13]}}}, "r²SCAN+rVV10_structure_of_the_polar_phase": {"cell_A": [[10.476, 0.0, 0.0], [0.0, 10.016, 0.0], [0.0, 0.0, 10.096]], "fractional_positions": {"In": "0.0152 0.0047 0.0051; 0.4871 0.2461 0.2552; 0.5195 0.5037 0.5024; 0.7657 0.7490 0.0040", "Hf": "0.0179 0.0079 0.5001; 0.9870 0.2401 0.2513; 0.9874 0.2391 0.7529; 0.0141 0.5079 0.0005; 0.0154 0.5068 0.4999; 0.9824 0.7418 0.2518; 0.9805 0.7431 0.7503; 0.2360 0.0105 0.2481; 0.2326 0.0084 0.7510; 0.2655 0.2386 0.9978; 0.2684 0.2402 0.4999; 0.2319 0.5078 0.7524; 0.2665 0.7429 0.9983; 0.2645 0.7414 0.5006; 0.5162 0.0119 0.0014; 0.5147 0.0093 0.4954; 0.4826 0.2402 0.7491; 0.5151 0.5087 0.9974; 0.4844 0.7412 0.2500; 0.7342 0.0107 0.2485; 0.7355 0.0083 0.7526; 0.7645 0.2409 0.9976; 0.7661 0.2380 0.4968; 0.7659 0.7415 0.4968", "Nb": "0.2331 0.5098 0.2490; 0.4833 0.7415 0.7485; 0.7323 0.5087 0.2459; 0.7346 0.5092 0.7494", "O": "0.1348 0.1523 0.1292; 0.1184 0.1451 0.3759; 0.1333 0.1438 0.6250; 0.1221 0.1488 0.8728; 0.0655 0.4162 0.1878; 0.1857 0.4116 0.4228; 0.0657 0.4088 0.6790; 0.1830 0.4116 0.9320; 0.1389 0.6406 0.1282; 0.1137 0.6430 0.3756; 0.1347 0.6419 0.6250; 0.1135 0.6439 0.8764; 0.0710 0.9075 0.1913; 0.1865 0.9109 0.4340; 0.0679 0.9087 0.6791; 0.1894 0.9096 0.9284; 0.3797 0.1103 0.1241; 0.3670 0.0987 0.3781; 0.3830 0.1006 0.6265; 0.3691 0.1042 0.8742; 0.3096 0.3565 0.1803; 0.4337 0.3315 0.4427; 0.3159 0.3402 0.6825; 0.4331 0.3400 0.9320; 0.3837 0.6047 0.1242; 0.3543 0.6066 0.3677; 0.3901 0.6120 0.6275; 0.3646 0.6068 0.8732; 0.3204 0.8423 0.1750; 0.4348 0.8352 0.4312; 0.3179 0.8344 0.6865; 0.4380 0.8359 0.9224; 0.6369 0.1428 0.1209; 0.6226 0.1428 0.3761; 0.6329 0.1406 0.6257; 0.6147 0.1502 0.8746; 0.5732 0.4174 0.1780; 0.6915 0.4080 0.4165; 0.5739 0.4108 0.6949; 0.6881 0.4167 0.9272; 0.6351 0.6415 0.1256; 0.6196 0.6445 0.3718; 0.6399 0.6443 0.6319; 0.6063 0.6430 0.8674; 0.5666 0.9094 0.1797; 0.6827 0.9106 0.4329; 0.5613 0.8984 0.6810; 0.6798 0.9189 0.9276; 0.8812 0.1129 0.1258; 0.8695 0.1031 0.3748; 0.8850 0.1106 0.6241; 0.8608 0.1130 0.8696; 0.8152 0.3492 0.1849; 0.9364 0.3356 0.4351; 0.8133 0.3502 0.6836; 0.9366 0.3379 0.9355; 0.8818 0.6005 0.1279; 0.8629 0.5994 0.3721; 0.8804 0.6026 0.6235; 0.8625 0.5952 0.8683; 0.8193 0.8415 0.1935; 0.9365 0.8336 0.4362; 0.8152 0.8421 0.6762; 0.9330 0.8361 0.9227"}}, "notes_on_the_results": {"doubts": ["The cell that is listed as tetragonal is so only on average. It has distorted with the cell's own period, and only 54% of the Hf and Zr that could have eight bonds keep them. An undistorted tetragonal phase would lie higher."]}, "run_times": ["one phase's search with PET-MAD, and its r²SCAN+rVV10 relaxations in our DFT code, 20 runs (96 atoms): 136 to 1,345 s each on 8 vCPUs (AMD EPYC, Intel Xeon).", "tighter r²SCAN+rVV10 relaxations of the phases in our DFT code, 13 runs (96 atoms): 67 to 398 s each on 8 vCPUs (AMD EPYC, Intel Xeon).", "r²SCAN+rVV10 single points in our DFT code, with a search for lower electronic states and Bader charges (96 atoms): 2,658 s on 8 vCPUs (AMD EPYC).", "the phases, bands and saddle relaxed again in r²SCAN, in our DFT code, with steps from PET-MAD (96 atoms): 2,819 s on 8 vCPUs (Intel Xeon).", "tighter r²SCAN relaxations of the phases in our DFT code (96 atoms): 306 s on 8 vCPUs (AMD EPYC).", "r²SCAN single points in our DFT code, with a search for lower electronic states (96 atoms): 781 s on 8 vCPUs (AMD EPYC).", "the phases, bands and saddle relaxed again in PBEsol, in our DFT code, with steps from PET-MAD (96 atoms): 1,702 s on 8 vCPUs (AMD EPYC).", "tighter PBEsol relaxations of the phases in our DFT code (96 atoms): 488 s on 8 vCPUs (Intel Xeon).", "PBEsol single points in our DFT code, with a search for lower electronic states (96 atoms): 492 s on 8 vCPUs (Intel Xeon).", "the phases, bands and saddle relaxed again in LDA, in our DFT code, with steps from PET-MAD (96 atoms): 1,994 s on 8 vCPUs (AMD EPYC).", "tighter LDA relaxations of the phases in our DFT code (96 atoms): 585 s on 8 vCPUs (Intel Xeon).", "LDA single points in our DFT code, with a search for lower electronic states (96 atoms): 314 s on 8 vCPUs (Intel Xeon).", "HSE06 single points in our DFT code, with a search for lower electronic states (96 atoms): 7,329 s on 16 vCPUs (Intel Xeon).", "r²SCAN+rVV10 single points in our DFT code, with a search for lower electronic states, 2 runs (96 atoms): 236 to 296 s each on 16 vCPUs (Intel Xeon Platinum 8375C, Intel Xeon Platinum 8488C).", "HSE06 single points in our DFT code, with a search for lower electronic states (96 atoms): 83 s on one H100."]}